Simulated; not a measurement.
{"material": "amorphous Zr₆₄Y₃₆ oxynitride with 50% N", "nominal_atomic_percent": {"N": 29.64, "O": 29.64, "Y": 14.66, "Zr": 26.06}, "how_its_cells_were_made": "The learned potential PET-MAD-S 1.6 cooled 6 melts of about 100 atoms (starting temperature 4000 to 4400 K) at 95 to 790 K/ps, with its pressure corrected to DFT's, to 45% of their starting temperature, and then to 300 K in a few ps. VASP, in r²SCAN+rVV10 without spin, then relaxed each glass's atoms and volume at 0 K. Springs kept the hot anions from pairing. So fast a quench leaves more disorder than a real glass has, and the composition may really crystallise or unmix.", "cell": "Number 4 of 6. One cell's values scatter about the glass's.", "atoms_in_the_cell": {"N": 30, "O": 30, "Y": 14, "Zr": 27}, "structure": {"method": "A learned potential's quench, last relaxed in r²SCAN+rVV10 by our DFT code.", "cubic_cell_side_angstrom": 11.288, "positions_angstrom": {"N": [[11.24, 3.0, 0.93], [7.17, 5.63, 3.16], [4.92, 4.0, 4.11], [7.23, 8.38, 8.89], [10.11, 8.23, 9.32], [5.32, 4.11, 1.13], [10.58, 5.79, 2.93], [7.98, 10.68, 6.05], [1.49, 11.28, 2.95], [5.24, 1.04, 6.31], [8.78, 11.01, 3.38], [10.05, 6.2, 0.16], [8.18, 3.59, 1.05], [1.67, 4.78, 3.51], [2.45, 0.66, 8.25], [8.0, 11.2, 9.03], [11.07, 9.38, 1.13], [1.83, 9.56, 6.87], [6.87, 7.92, 4.83], [6.98, 5.14, 9.81], [1.56, 6.93, 1.17], [4.64, 1.31, 2.73], [1.7, 9.14, 10.37], [4.32, 6.62, 10.06], [8.73, 8.23, 2.71], [7.02, 10.26, 1.18], [5.56, 10.09, 3.65], [4.6, 8.84, 6.74], [10.96, 9.25, 4.46], [7.31, 7.21, 0.46]], "O": [[8.36, 2.21, 6.46], [0.57, 4.27, 6.37], [2.41, 2.53, 5.01], [8.76, 2.86, 9.51], [5.21, 11.16, 8.61], [2.67, 3.78, 1.49], [6.43, 2.69, 8.42], [9.34, 8.19, 6.5], [9.4, 5.19, 5.8], [3.33, 3.1, 10.26], [1.13, 4.71, 10.45], [10.59, 10.87, 8.17], [9.46, 5.52, 8.58], [10.45, 2.66, 3.75], [7.72, 2.08, 3.46], [2.4, 1.32, 0.82], [2.52, 8.87, 4.12], [3.98, 6.44, 4.59], [6.33, 5.54, 6.78], [3.17, 0.02, 5.11], [3.15, 6.37, 7.35], [9.35, 0.69, 0.64], [0.14, 2.6, 9.06], [5.62, 1.66, 10.87], [4.62, 6.87, 1.77], [3.06, 3.52, 7.57], [1.05, 6.78, 5.5], [11.12, 0.87, 5.65], [0.62, 0.44, 10.5], [3.35, 9.9, 1.27]], "Y": [[9.85, 0.96, 9.74], [4.34, 2.02, 8.67], [10.61, 6.59, 7.02], [2.87, 5.1, 9.19], [6.45, 10.24, 10.16], [2.63, 4.81, 5.69], [0.72, 7.67, 3.33], [10.23, 4.32, 10.22], [1.14, 2.24, 7.08], [7.97, 4.23, 7.52], [3.25, 7.96, 0.25], [5.44, 7.12, 8.13], [1.49, 2.28, 2.88], [6.41, 8.24, 2.43]], "Zr": [[1.41, 10.65, 0.78], [6.13, 9.58, 5.55], [7.04, 0.89, 7.44], [6.62, 0.24, 2.69], [8.93, 9.46, 8.08], [0.05, 7.94, 11.03], [9.5, 2.28, 1.83], [3.71, 5.17, 2.72], [3.75, 10.81, 7.06], [9.18, 1.09, 4.97], [7.05, 3.2, 10.52], [0.75, 5.11, 1.46], [1.38, 2.47, 10.72], [5.76, 5.93, 0.08], [3.49, 10.52, 3.19], [10.86, 4.57, 4.54], [4.22, 2.35, 0.87], [1.0, 10.58, 4.98], [8.4, 6.94, 9.97], [8.99, 9.07, 4.63], [9.13, 10.03, 1.62], [6.01, 6.05, 4.88], [6.68, 3.76, 2.69], [2.79, 7.94, 6.01], [1.14, 10.34, 8.73], [8.84, 6.32, 1.92], [4.33, 2.0, 4.75]]}}, "density": {"method": "The volume that VASP's r²SCAN+rVV10 gave after the learned potential's quench.", "known_error": "It was 4% from the measured density (root mean square) in 45 oxide glasses and dense films.", "g_per_cm3": 5.32}, "thermal_conductivity": {"method": "Calculated by the harmonic theory of Allen and Feldman, in r²SCAN+rVV10 without spin, by our plane-wave PAW DFT code. That relaxed the cell's atoms again at its volume, to 0.003 eV/Å, and found its force constants by perturbation theory, at 500 eV and Γ. They were interpolated to 4×4×4 wavevectors, with the long-ranged forces of the Born charges. A mode's diffusivity sums its couplings to the others by the heat flux, and we gave that sum's delta function a Gaussian's standard deviation of 1.1 meV, which is four spacings of the lower half of the modes. The modes have Bose–Einstein statistics, and the structure is frozen at every temperature. Anharmonicity, the long free paths of sound waves, any electrons' heat and a film's interfaces are left out.", "known_error": "It usually reads low, and it failed its check on films. For about 55 bulk oxide glasses at room temperature, it gave a median 0.8 of the measured value, and 0.65 to 1.1 for eight in ten. About a quarter of those were measured as diffusivities, which we multiplied by our own heat capacities. For 19 oxide and nitride films the median was 0.8 too, but that range was 0.5 to 1.6, and it predicted the changes between one laboratory's films no better than assuming none. In–Zn and In–Ga–Zn oxides read 0.45 to 0.75, and no oxide of Hf or Zr could be checked. Other temperatures are nearly unchecked, and the cold values can be much lower still, as Si₃N₄'s was at 100 K.", "at_300_k_w_per_m_k": 0.951, "along_x_y_and_z_at_300_k_w_per_m_k": [0.968, 0.974, 0.913], "by_temperature_w_per_m_k": {"100 K": 0.495, "150 K": 0.68, "200 K": 0.806, "250 K": 0.892, "300 K": 0.951, "400 K": 1.02, "500 K": 1.06, "600 K": 1.08}}, "dielectric_response": {"method": "Perturbation theory in r²SCAN+rVV10 by our DFT code, on a shifted 2×2×2 mesh, with the ions' part from the harmonic modes at Γ. One soft mode can dominate that part in a cell.", "known_error": "These weren't themselves checked against measurements. In 356 oxide cells both constants were a median 2% above those of a method in VASP, whose static constant erred by about 25% against measured oxides. That one was 1.6 to 1.8 times too high for five of nine films with much La or Zr, and only 0.4 to 0.6 of the four highest measured constants, those of Nb₂O₅, SrTa₂O₆, LaLuO₃ and a bismuth borate.", "electronic_dielectric_constant": 5.93, "static_dielectric_constant": 27.5, "mean_born_charges_e": {"N": -3.35, "O": -2.72, "Y": 3.86, "Zr": 4.75}}, "notes_on_the_results": {"remarks": ["4 of the 6 melts showed Bragg peaks at first, and ended amorphous only when cooled again, faster."]}, "run_times": ["r²SCAN+rVV10 relaxation, perturbation theory with a field and Allen–Feldman sums in our DFT code (101 atoms): 875 s on 16 vCPUs (AMD EPYC)."]}